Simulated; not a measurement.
{"formula": "Al5As3Se3", "space_group": "Pmm2", "property": "infrared spectrum", "method": {"name": "r²SCAN, from the harmonic vibrations at Γ and the Born charges", "program": "dft", "known_error": "In our tests of r²SCAN on 200 measured infrared and Raman lines of 41 crystals, half of the frequencies were within 1.6% and nine in ten within 7%, soft ones worst, but no intensity was compared with a measurement."}, "notes": ["By symmetry, the optical modes are 4A2, seen in Raman spectra alone; and 10A1 + 6B1 + 10B2, seen in both Raman and infrared spectra.", "Only a few kinds of bond are examined in naming a mode's motion, so it may also stretch others.", "The lines are at their harmonic, transverse frequencies. Stability away from Γ wasn't calculated. Intensities are areas, averaged over directions and for a mole of the formula as it's written. A relative one has the largest as 100, and is null where symmetry forbids the line. Brackets give the direction of the field that is absorbed. Only the main shares of the kinetic energy are given.", "The remaining notes are on the crystal's structure and ground state.", "The gap in r²SCAN is typically 20 to 30% too narrow, by our tests."], "caution": "Some of these results are doubtful; see the notes after them.", "values": {"infrared_active_lines": 26, "strongest_line_cm-1": 360, "its_intensity_km_per_mol": 789, "total_intensity_km_per_mol": 3912, "highest_polar_longitudinal_frequency_cm-1": 430, "lines": [{"frequency_cm-1": 53, "symmetry": "B1 (∥ a)", "relative_intensity": 1, "raman_active": true, "kinetic_energy": "Se 82%"}, {"frequency_cm-1": 55, "symmetry": "A2", "relative_intensity": null, "raman_active": true, "kinetic_energy": "Se 48%, As 28%, Al 25%"}, {"frequency_cm-1": 71, "symmetry": "B2 (∥ b)", "relative_intensity": 0, "raman_active": true, "kinetic_energy": "Se 62%, Al 19%, As 19%"}, {"frequency_cm-1": 85, "symmetry": "B1 (∥ a)", "relative_intensity": 0, "raman_active": true, "kinetic_energy": "Se 43%, As 33%, Al 25%"}, {"frequency_cm-1": 99, "symmetry": "A1 (∥ c)", "relative_intensity": 0, "raman_active": true, "kinetic_energy": "Se 49%, As 32%, Al 19%"}, {"frequency_cm-1": 105, "symmetry": "A2", "relative_intensity": null, "raman_active": true, "kinetic_energy": "As 47%, Se 27%, Al 26%"}, {"frequency_cm-1": 106, "symmetry": "B2 (∥ b)", "relative_intensity": 0, "raman_active": true, "kinetic_energy": "Se 37%, As 37%, Al 25%"}, {"frequency_cm-1": 107, "symmetry": "B1 (∥ a)", "relative_intensity": 0, "raman_active": true, "kinetic_energy": "As 65%, Al 27%"}, {"frequency_cm-1": 107, "symmetry": "A1 (∥ c)", "relative_intensity": 0, "raman_active": true, "kinetic_energy": "Se 78%"}, {"frequency_cm-1": 141, "symmetry": "B2 (∥ b)", "relative_intensity": 0, "raman_active": true, "kinetic_energy": "As 54%, Se 27%, Al 20%"}, {"frequency_cm-1": 147, "symmetry": "B2 (∥ b)", "relative_intensity": 0, "raman_active": true, "kinetic_energy": "Se 44%, As 40%, Al 16%"}, {"frequency_cm-1": 150, "symmetry": "A1 (∥ c)", "relative_intensity": 0, "raman_active": true, "kinetic_energy": "Se 43%, As 36%, Al 22%"}, {"frequency_cm-1": 174, "symmetry": "A1 (∥ c)", "relative_intensity": 0, "raman_active": true, "kinetic_energy": "As 57%, Se 37%"}, {"frequency_cm-1": 206, "symmetry": "B2 (∥ b)", "relative_intensity": 0, "raman_active": true, "kinetic_energy": "Se 49%, As 49%"}, {"frequency_cm-1": 214, "symmetry": "A1 (∥ c)", "relative_intensity": 0, "raman_active": true, "kinetic_energy": "As 76%, Se 24%"}, {"frequency_cm-1": 276, "symmetry": "B1 (∥ a)", "relative_intensity": 66, "raman_active": true, "kinetic_energy": "Al 73%, Se 27%", "motion": "stretches Al–Se"}, {"frequency_cm-1": 279, "symmetry": "A2", "relative_intensity": null, "raman_active": true, "kinetic_energy": "Al 74%, Se 25%", "motion": "stretches Al–Se"}, {"frequency_cm-1": 328, "symmetry": "B2 (∥ b)", "relative_intensity": 0, "raman_active": true, "kinetic_energy": "Al 74%", "motion": "stretches Al–As and Al–Se"}, {"frequency_cm-1": 336, "symmetry": "A1 (∥ c)", "relative_intensity": 39, "raman_active": true, "kinetic_energy": "Al 75%", "motion": "stretches Al–As and Al–Se"}, {"frequency_cm-1": 337, "symmetry": "B2 (∥ b)", "relative_intensity": 4, "raman_active": true, "kinetic_energy": "Al 82%, As 16%", "motion": "stretches Al–As"}, {"frequency_cm-1": 339, "symmetry": "B1 (∥ a)", "relative_intensity": 0, "raman_active": true, "kinetic_energy": "Al 74%, As 25%", "motion": "stretches Al–As"}, {"frequency_cm-1": 352, "symmetry": "A2", "relative_intensity": null, "raman_active": true, "kinetic_energy": "Al 75%, As 25%", "motion": "stretches Al–As"}, {"frequency_cm-1": 354, "symmetry": "B2 (∥ b)", "relative_intensity": 92, "raman_active": true, "kinetic_energy": "Al 81%", "motion": "stretches Al–As and Al–Se"}, {"frequency_cm-1": 355, "symmetry": "A1 (∥ c)", "relative_intensity": 93, "raman_active": true, "kinetic_energy": "Al 74%, As 26%", "motion": "stretches Al–As"}, {"frequency_cm-1": 360, "symmetry": "B1 (∥ a)", "relative_intensity": 100, "raman_active": true, "kinetic_energy": "Al 74%, As 26%", "motion": "stretches Al–As"}, {"frequency_cm-1": 371, "symmetry": "A1 (∥ c)", "relative_intensity": 6, "raman_active": true, "kinetic_energy": "Al 91%", "motion": "stretches Al–As"}, {"frequency_cm-1": 373, "symmetry": "B2 (∥ b)", "relative_intensity": 59, "raman_active": true, "kinetic_energy": "Al 81%, As 18%", "motion": "stretches Al–As"}, {"frequency_cm-1": 385, "symmetry": "A1 (∥ c)", "relative_intensity": 0, "raman_active": true, "kinetic_energy": "Al 91%", "motion": "stretches Al–As and Al–Se"}, {"frequency_cm-1": 411, "symmetry": "B2 (∥ b)", "relative_intensity": 20, "raman_active": true, "kinetic_energy": "Al 79%, Se 18%", "motion": "stretches Al–Se"}, {"frequency_cm-1": 425, "symmetry": "A1 (∥ c)", "relative_intensity": 9, "raman_active": true, "kinetic_energy": "Al 88%", "motion": "stretches Al–Se"}]}, "structure": {"cell": {"a": 3.951, "b": 11.841, "c": 5.663}, "sites": [["Al", "1a", 0, 0, 0], ["Al", "2g", 0, 0.3418, 0.01], ["Al", "2h", 0.5, 0.1692, 0.5038], ["As", "1c", 0.5, 0, 0.255], ["As", "2g", 0, 0.1722, 0.7573], ["Se", "1b", 0, 0.5, 0.768], ["Se", "2h", 0.5, 0.3404, 0.2706]], "relaxed_in": "r²SCAN", "starting_structure": "a calculated one, made by putting other elements into a structure from the Materials Project or the Crystallography Open Database and relaxing it with the learned potential PET-OMat"}, "ground_state": {"method": "r²SCAN", "program": "dft", "energy_above_hull_meV_per_atom": 6, "magnetic_order": "none"}, "notes_on_the_results": {"notes": ["The second strongest line, at 355 cm⁻¹, is 93% as strong as the strongest, so a small error could make them change places.", "The Born charges, as means over directions and each element's atoms, are 2.31 for Al, −1.98 for As and −1.86 for Se. A line's dipole needn't follow from the mean Born charges, since their principal values run from 1.81 to 2.98 for Al and from −3.27 to −0.95 for Se."]}, "run_times": {"this_property": ["r²SCAN DFPT Γ-point phonons, permittivity and Born charges with their ground state (11 atoms, 60 k-points, further k-points of its own for the field's response): 66 s on 16 vCPUs (AMD EPYC)."]}}